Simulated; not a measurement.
{"formula": "Rb4LiCe3S8", "space_group": "R-3m", "property": "band gap", "method": {"name": "HSE06, without phonons or spin–orbit coupling", "program": "The DFT code, with its own PAW data", "known_error": "We have no test on such magnets, and in our tests on 44 magnetic insulators of 3d metals HSE06 missed the measured gap by 0.7 eV on average."}, "notes": ["The remaining notes are on the crystal's structure and ground state.", "r²SCAN leaves the 4f electron of trivalent Ce at the Fermi level, which can make an insulator a metal. A partly filled 4f shell has several states in r²SCAN, and a calculation can end in one that is up to 0.1 eV per atom above the lowest.", "r²SCAN+rVV10 can give a metal moments that are too large, or that the real one lacks, and can choose the wrong order."], "caution": "The crystal's structure or ground state is in some doubt; see the notes after the results.", "values": {"band_gap_eV": 1.14, "gap_type": null, "least_direct_gap_eV": null, "sizes_of_the_largest_moments_within_atomic_spheres_μB": {"Ce": 0.99}}, "structure": {"cell": {"a": 8.26, "c": 22.65}, "sites": [["Rb", "3a", 0, 0, 0], ["Rb", "9e", 0.5, 0, 0], ["Li", "3b", 0, 0, 0.5], ["Ce", "9d", 0.5, 0, 0.5], ["S", "6c", 0, 0, 0.233], ["S", "18h", 0.1615, 0.8385, 0.1029]], "relaxed_in": "r²SCAN+rVV10", "starting_structure": "a calculated one from the Alexandria database"}, "ground_state": {"method": "r²SCAN+rVV10", "program": "dft", "energy_above_hull_meV_per_atom": null, "band_gap_eV": 0.0, "magnetic_order": "ferromagnetic", "kind_of_order_is_decided_in_this_method": false}, "notes_on_the_results": {"notes": ["By itself the majority spin has a gap of 1.14 eV, and the minority spin one of 1.94.", "The band edges were sought over the whole zone, but the least direct gap wasn't.", "HSE06's state is the lowest that the DFT code found in a search among other orbitals, spin states and valences, in the ground state's cell and magnetic order.", "It lies 17 meV per atom below the state that HSE06 reaches without a search, which has no gap.", "That search began from unequal moments on like atoms, after one from the ground state's moments had ended higher.", "Atoms of Ce whose moments are alike in size in r²SCAN+rVV10, at about 0.39 μB, have from 0.00 to 0.99 μB in it.", "Its electrons have less symmetry than the structure, which wasn't relaxed in that state.", "A distortion would probably widen the gap.", "The search can miss a lower state, and doesn't try orders of the charges or orbitals that need a larger cell.", "The gap is from a k-mesh of 50 points, and changes by under 1% on one of 147.", "The structure was relaxed as a metal's, since r²SCAN+rVV10 leaves it no gap.", "The remaining notes are on the crystal's structure and ground state.", "The magnetic order is undecided, since the lowest states are too close to rank with confidence.", "The magnetic order is in doubt, since the runs that ranked the orders may have filled the orbitals differently.", "The ground state's Fermi level lies less than 0.1 eV above a gap of about 1.0 eV, with 1 electron between them for every 16 atoms, and less than 0.1 eV below a gap of about 0.4 eV, with 2 holes between them for every 16 atoms."]}, "run_times": {"this_property": ["HSE06 single point (16 atoms, 50 k-points, spin-polarised): 77 s on 16 vCPUs (Intel Xeon).", "HSE06 first search for a lower state of the electrons (16 atoms, 50 k-points, spin-polarised): 26 min on 16 vCPUs (Intel Xeon).", "HSE06 single point from unequal moments, 2 runs (16 atoms, 50 k-points, spin-polarised): 98 s to 2.3 min each on 16 vCPUs (Intel Xeon).", "HSE06 search for a lower state of the electrons (16 atoms, 50 k-points, spin-polarised): 32 min on 16 vCPUs (Intel Xeon).", "HSE06 single point with a search for the band edges (16 atoms, 50 k-points, spin-polarised): 95 s on 16 vCPUs (Intel Xeon).", "HSE06 single point with a search for the band edges, on a denser k-mesh (16 atoms, 147 k-points, spin-polarised): 5.3 min on 16 vCPUs (Intel Xeon).", "Together these used 19 vCPU-hours."]}}